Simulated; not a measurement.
{"formula": "Ca4P6N12S", "space_group": "I-43m", "property": "large polarons", "method": {"name": "r²SCAN, by Fröhlich's model and Feynman's solution of it, from the band masses, the Born charges and the vibrations at Γ", "program": "dft", "known_error": "In our tests on six simple semiconductors and halides, the electrons' coupling lay within 20% of the value that follows from measurements in five (listed by Devreese, arXiv:cond-mat/0004497) and was half of it in CuCl (whose measured phonon we took from memory), and holes, edges of d or f bands and compounds of Pb, Bi or Po weren't tested."}, "notes": ["Masses are in electron masses, at the polar phonons' energy from each band edge, and α is the Fröhlich coupling. The model leaves out short-range forces, which can trap a carrier whatever its α.", "The remaining notes are on the crystal's structure and ground state.", "The gap in r²SCAN is typically 20 to 30% too narrow, by our tests."], "caution": "Some of these results are doubtful; see the notes after them.", "values": {"electron_frohlich_coupling": 2.1, "electron_polaron_binding_meV": 131, "electron_polaron_mass_m_e": 0.83, "hole_frohlich_coupling": 4.32, "hole_polaron_binding_meV": 279, "hole_polaron_mass_m_e": 8.5, "mean_longitudinal_polar_phonon_meV": 61}, "structure": {"cell": {"a": 8.662}, "sites": [["Ca", "8c", 0.1802, 0.1802, 0.1802], ["P", "12d", 0.25, 0.5, 0], ["N", "24g", 0.1503, 0.1503, 0.4497], ["S", "2a", 0, 0, 0]], "relaxed_in": "r²SCAN", "starting_structure": "a guess, made by putting other elements into another crystal's structure, and relaxing or resizing it with learned potentials"}, "ground_state": {"method": "r²SCAN", "program": "dft", "energy_above_hull_meV_per_atom": 1, "magnetic_order": "none"}, "notes_on_the_results": {"notes": ["ε∞ is 3.78 and ε₀ is 10.9, and 1/ε∞ − 1/ε₀, as a mean over directions, is 0.173. The longitudinal polar modes that screen most lie between 15 and 150 meV. One mean stands for them only roughly.", "Electrons, at Γ: the conductivity mass is 0.55, and α uses ⟨√m⟩² = 0.54. Summed over the polar modes, α is 2.10, and with a mean phonon of 61 meV the length √(ħ/2mω) is 10.8 Å. The polaron is bound by 131 meV, and its mass is 0.83.", "Holes, at H: the conductivity mass is 2.9, and α uses ⟨√m⟩² = 2.3, over 3 bands. Summed over the polar modes, α is 4.32, and with a mean phonon of 61 meV the length √(ħ/2mω) is 5.2 Å. The polaron is bound by 279 meV, and its mass is 8.5. The bands' mixing, which is left out, would make the polaron heavier. By direction and band, the masses run from about 1.5 to 4.6 or more, so one mass stands for them only roughly. So heavy a carrier, with so short a length, may really be a small polaron, which this model doesn't describe.", "Each band within 0.12 eV of an edge is calculated out to 0.4 Å⁻¹ from it, and interpolated smoothly between the calculated directions. The conductivity mass is from the carriers' mean squared speed in those bands, by Boltzmann's weights. Their kT is set to two fifths of the phonons' energy, so that a parabolic band's current would be carried at that energy.", "For the coupling and the range of masses, a band is taken as a parabola in each direction, which understates α and the polaron's mass where it flattens further out. Where it doesn't reach the phonons' energy, the parabola is fitted where it comes nearest to that, and is rough. In the coupling, a split-off band counts by its Boltzmann factor at 300 K, or is left out if it's over 0.04 eV away and flat in some direction. A polaron's mass is the conductivity mass times the factor that Feynman's whole solution gives for the ellipsoid that best fits its band."]}, "run_times": {"this_property": ["r²SCAN DFPT Γ-point phonons, permittivity and Born charges with their ground state (23 atoms, 3×3×3 k-mesh, further k-points of its own for the field's response): 29 s on 16 vCPUs (AMD EPYC).", "r²SCAN single point with band energies, 2 runs (23 atoms, 3×3×3 k-mesh, bands at 49 k-points): 12 to 16 s each on 16 vCPUs (AMD EPYC).", "Together these used 15 vCPU-minutes."]}}